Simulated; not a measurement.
{"material": "amorphous SiO₂/largely crystalline HfO₂ with an oxide layer of Ag", "family": "dipole layers between amorphous silica and largely crystalline hafnia", "design": {"dopant": "Ag", "codopant": null, "share": 50}, "added_cations_1e14_per_cm2": {"Ag": 7.26}, "method": "Learned potentials made this structure. NEP89 quenched the two films, and PET-MAD relaxed them, and then, with every mass set to 25 u, melted the middle of the stack at 5000 K, held it at 3200 K for 4.5 ps, cooled it to 1400 K in 9 ps and then to 100 K, and relaxed it. r²SCAN at 500 eV (PAW, Γ point, dipole correction) then relaxed it for up to 12 steps, towards 0.12 eV/Å. Atoms tagged 0 stayed where the potentials put them, and those tagged 2 moved as one body. The undoped stacks' and crystalline oxides' values were calculated beforehand in the DFT code, with the same PAW files. A threshold shift is the vacuum step of a blank, which is the same stack with a layer of HfO₂, less this stack's.", "check_against_measurements": "This method missed its check: for six elements, differences between mean shifts were 0.32 V off, where 0.25 was allowed and predicting no change gives 0.44. That supports a large change's direction, and not its size. The other quantities are unchecked. No measured shift was compared for Ag.", "limits": "There is no silicon channel, gate metal or fixed charge, and the layer was put at the interface by hand. The potentials have no explicit long-range electrostatics. PET-MAD's energies favour large dipoles more than r²SCAN's do, so it probably exaggerates differences between layers. The slab's free faces can set its gap. The melt's height is fixed by an assumed volume for each oxide, which the added thickness mostly repeats.", "note": "This is one small glass. Its step scatters from glass to glass by 0.6 to 1.2 V, depending on the layer, so only the mean of many is a prediction. A state's shares are as the DFT code divides it among the atoms, and another division would give other shares.", "zero_of_the_shifts": "The blank only adds HfO₂ to HfO₂, which should shift nothing, yet its vacuum step lies 0.26 ± 0.05 V from that of the stack with no layer, for an unknown cause. So the zero of these shifts is unsure by about that much, and those from the blank were mostly more negative than the measured ones.", "threshold_shift_of_all_cells_V": {"mean": -0.943, "standard_error": 0.082, "cells": 121, "mean_from_the_stack_with_no_layer": -0.669}, "r2SCAN": {"vacuum_step_hafnia_less_silica_eV": -1.166, "slab_gap_eV": 1.756, "highest_filled_state_shares": {"O": 0.5, "Si": 0.01, "Hf": 0.01, "Ag": 0.48}, "lowest_empty_state_shares": {"O": 0.35, "Si": 0.01, "Hf": 0.05, "Ag": 0.59}, "threshold_shift_V": -0.457, "largest_force_left_eV_per_angstrom": 0.071, "dopants": {"Ag": {"effective_coordination_number": 2.45, "oxygen_bond_angstrom": 2.248, "share_of_its_oxygens_on_Si": 0.44, "share_of_its_oxygens_on_Hf": 0.72}}, "Si_O_Si_bridges": 44, "oxygens_on_one_Si": 8, "O_O_bonds": 0}, "structure_from_the_learned_potentials": {"cell_angstrom": [10.5, 10.5, 28.0], "elements": "O Si O Si O O O Si Si Si Si O O O O O O O Si O O O O O O O O Si Si O O O Si Si Si Si O O O O O Si O Si Si O O Si O O O Si Si Si O O Si O O O O O O O O O O Si Si O O Si O O O O Hf O Hf O Hf O O O O O O O Hf O O O O Hf O Hf Hf Hf Hf Hf O O O O O O O O Hf Hf O O O O O O O O Hf Hf O O Hf O Hf O O Hf O Hf O Hf O O Hf O Hf O Hf Hf O Hf O O Ag O Ag Ag Ag O O Ag O Ag Ag Ag", "tags": "111000110111011110001100110111010010110011110001111000000001000001000001122112111111121221121221221122221211112111222112122222222112112122121122111111111111", "positions_angstrom": [[8.318, 4.244, 11.754], [3.441, 2.236, 11.86], [5.901, 10.047, 12.064], [8.991, 2.382, 6.131], [5.299, 9.043, 7.03], [9.316, 6.219, 5.045], [2.641, 1.297, 12.863], [10.202, 9.897, 13.438], [4.609, 7.704, 7.613], [1.954, 4.768, 11.064], [5.819, 0.932, 12.88], [1.375, 0.089, 10.0], [9.418, 9.768, 7.392], [9.499, 0.613, 14.278], [7.074, 5.354, 9.586], [2.664, 6.252, 10.994], [4.307, 5.148, 9.357], [3.86, 3.095, 7.918], [1.38, 1.75, 6.49], [6.755, 5.609, 5.037], [2.926, 3.828, 12.046], [4.428, 7.679, 9.24], [10.026, 8.776, 5.044], [5.055, 3.831, 5.778], [7.488, 2.629, 9.848], [9.113, 0.684, 9.531], [8.08, 2.36, 7.485], [4.21, 6.457, 10.318], [9.645, 4.419, 12.704], [1.301, 6.257, 15.344], [10.437, 7.407, 7.242], [4.985, 0.657, 14.255], [5.292, 5.45, 5.711], [2.692, 6.386, 6.062], [2.592, 0.869, 9.211], [8.342, 5.941, 8.67], [5.232, 6.527, 11.54], [9.367, 4.91, 9.486], [0.071, 2.704, 6.403], [8.96, 0.892, 5.426], [1.919, 4.218, 9.538], [8.523, 1.906, 14.118], [0.519, 4.654, 11.841], [10.295, 10.275, 10.267], [9.948, 10.167, 5.894], [8.339, 5.241, 7.23], [8.464, 3.611, 5.212], [7.807, 1.392, 8.784], [9.967, 10.225, 11.848], [9.356, 8.545, 13.924], [5.034, 2.16, 12.112], [4.161, 2.634, 6.396], [5.199, 0.071, 7.545], [8.218, 5.172, 5.611], [0.951, 0.298, 5.892], [2.693, 2.35, 5.724], [10.4, 7.28, 5.612], [2.547, 5.174, 7.155], [3.906, 0.121, 8.523], [10.18, 8.749, 9.683], [8.208, 7.57, 8.511], [5.4, 6.366, 7.078], [3.919, 6.022, 5.028], [6.625, 0.3, 8.252], [1.715, 1.569, 8.053], [3.178, 1.881, 10.309], [4.995, 1.237, 6.419], [9.597, 8.398, 8.242], [3.162, 4.442, 8.483], [3.12, 7.67, 6.956], [1.366, 6.71, 5.21], [8.024, 4.128, 10.162], [9.373, 5.712, 13.614], [1.864, 9.776, 22.968], [1.864, 6.278, 22.972], [5.092, 1.434, 16.962], [3.01, 10.364, 14.264], [1.862, 2.775, 22.969], [6.882, 6.187, 17.464], [5.381, 4.706, 17.02], [4.196, 4.693, 18.725], [0.343, 6.201, 19.267], [7.843, 2.426, 15.498], [1.214, 9.568, 13.766], [2.624, 4.394, 17.507], [4.269, 4.528, 20.959], [5.648, 7.809, 17.181], [9.518, 4.534, 20.958], [3.014, 8.026, 22.544], [3.25, 9.557, 18.138], [0.387, 9.767, 19.287], [9.522, 8.026, 20.959], [10.346, 4.825, 17.084], [3.011, 1.026, 22.541], [6.789, 1.028, 21.155], [9.427, 4.587, 18.844], [0.428, 9.776, 21.439], [5.679, 6.278, 21.443], [4.476, 8.11, 18.783], [9.569, 8.098, 18.814], [9.515, 1.032, 20.956], [1.544, 4.528, 21.154], [9.555, 9.78, 22.907], [9.553, 2.78, 22.909], [5.521, 6.218, 19.283], [9.556, 6.278, 22.914], [9.606, 3.057, 13.593], [3.079, 6.637, 18.477], [1.567, 0.14, 17.743], [6.596, 2.766, 17.046], [6.793, 4.529, 21.153], [10.26, 0.862, 17.229], [5.489, 9.81, 19.378], [0.048, 7.763, 17.028], [4.265, 1.027, 20.959], [7.116, 6.277, 22.972], [4.306, 9.779, 22.916], [2.529, 1.556, 18.612], [4.423, 0.953, 18.771], [8.26, 1.028, 22.54], [2.285, 0.615, 15.897], [4.306, 6.275, 22.912], [8.265, 8.027, 22.543], [1.548, 8.027, 21.153], [3.011, 4.525, 22.543], [7.112, 2.78, 22.97], [6.796, 8.026, 21.155], [5.675, 2.779, 21.442], [7.114, 9.776, 22.969], [9.142, 0.863, 18.859], [3.796, 8.583, 14.743], [5.676, 9.776, 21.444], [10.2, 2.783, 19.306], [8.327, 9.534, 18.598], [0.426, 2.778, 21.44], [8.055, 6.648, 15.938], [8.263, 4.528, 22.542], [1.54, 1.027, 21.152], [1.404, 6.059, 17.398], [0.428, 6.279, 21.443], [5.142, 2.9, 19.201], [9.807, 6.99, 15.154], [4.27, 8.033, 20.962], [4.302, 2.777, 22.911], [2.684, 2.714, 16.237], [8.295, 6.536, 18.836], [4.58, 7.64, 13.137], [5.672, 9.756, 15.981], [2.384, 4.948, 14.037], [7.478, 1.691, 18.368], [7.713, 4.285, 17.875], [7.154, 6.243, 12.559], [7.332, 1.553, 13.102], [7.4, 8.997, 13.046], [4.071, 6.591, 15.722], [10.369, 2.814, 16.227]]}, "structure_after_r2SCAN": {"cell_angstrom": [10.5, 10.5, 28.0], "elements": "O Si O Si O O O Si Si Si Si O O O O O O O Si O O O O O O O O Si Si O O O Si Si Si Si O O O O O Si O Si Si O O Si O O O Si Si Si O O Si O O O O O O O O O O Si Si O O Si O O O O Hf O Hf O Hf O O O O O O O Hf O O O O Hf O Hf Hf Hf Hf Hf O O O O O O O O Hf Hf O O O O O O O O Hf Hf O O Hf O Hf O O Hf O Hf O Hf O O Hf O Hf O Hf Hf O Hf O O Ag O Ag Ag Ag O O Ag O Ag Ag Ag", "tags": "111000110111011110001100110111010010110011110001111000000001000001000001122112111111121221121221221122221211112111222112122222222112112122121122111111111111", "positions_angstrom": [[8.376, 4.344, 11.76], [3.55, 2.369, 11.758], [6.159, 10.314, 11.907], [8.991, 2.382, 6.131], [5.299, 9.043, 7.03], [9.316, 6.219, 5.045], [2.787, 1.408, 12.758], [10.275, 10.066, 13.429], [4.609, 7.704, 7.613], [1.995, 4.862, 11.03], [5.988, 1.164, 12.752], [1.412, 0.099, 9.996], [9.418, 9.768, 7.392], [9.502, 0.748, 14.259], [7.081, 5.342, 9.58], [2.714, 6.336, 10.957], [4.316, 5.154, 9.348], [3.86, 3.095, 7.918], [1.38, 1.75, 6.49], [6.755, 5.609, 5.037], [2.995, 3.934, 11.976], [4.464, 7.697, 9.232], [10.026, 8.776, 5.044], [5.055, 3.831, 5.778], [7.54, 2.646, 9.869], [9.138, 0.701, 9.503], [8.08, 2.36, 7.485], [4.264, 6.473, 10.301], [9.724, 4.558, 12.672], [1.552, 6.62, 15.176], [10.437, 7.407, 7.242], [5.138, 0.851, 14.115], [5.292, 5.45, 5.711], [2.692, 6.386, 6.062], [2.612, 0.89, 9.205], [8.342, 5.941, 8.67], [5.312, 6.545, 11.498], [9.388, 4.933, 9.474], [0.071, 2.704, 6.403], [8.96, 0.892, 5.426], [1.913, 4.266, 9.526], [8.643, 2.115, 14.092], [0.575, 4.813, 11.803], [10.324, 10.309, 10.248], [9.948, 10.167, 5.894], [8.339, 5.241, 7.23], [8.464, 3.611, 5.212], [7.812, 1.402, 8.792], [10.028, 10.344, 11.831], [9.486, 8.68, 13.852], [5.148, 2.354, 11.977], [4.161, 2.634, 6.396], [5.199, 0.071, 7.545], [8.218, 5.172, 5.611], [0.951, 0.298, 5.892], [2.693, 2.35, 5.724], [10.4, 7.28, 5.612], [2.547, 5.174, 7.155], [3.906, 0.121, 8.523], [10.188, 8.773, 9.679], [8.208, 7.57, 8.511], [5.4, 6.366, 7.078], [3.919, 6.022, 5.028], [6.625, 0.3, 8.252], [1.715, 1.569, 8.053], [3.22, 1.952, 10.24], [4.995, 1.237, 6.419], [9.597, 8.398, 8.242], [3.162, 4.442, 8.483], [3.12, 7.67, 6.956], [1.366, 6.71, 5.21], [8.058, 4.155, 10.179], [9.457, 5.833, 13.603], [2.083, 10.305, 22.797], [2.084, 6.807, 22.801], [5.238, 1.994, 16.788], [3.138, 10.57, 14.201], [2.081, 3.304, 22.797], [7.076, 6.674, 17.372], [5.544, 5.214, 16.869], [4.372, 5.203, 18.588], [0.587, 6.693, 19.088], [8.009, 2.76, 15.435], [1.297, 9.843, 13.8], [2.768, 4.842, 17.432], [4.488, 5.057, 20.788], [5.91, 8.342, 17.063], [9.737, 5.062, 20.786], [3.233, 8.555, 22.373], [3.467, 10.088, 17.998], [0.608, 10.286, 19.115], [9.741, 8.554, 20.788], [10.434, 5.449, 16.826], [3.23, 1.555, 22.37], [7.008, 1.557, 20.984], [9.646, 5.109, 18.666], [0.647, 10.305, 21.268], [5.898, 6.806, 21.272], [4.701, 8.648, 18.619], [9.811, 8.61, 18.626], [9.734, 1.561, 20.785], [1.763, 5.057, 20.983], [9.774, 10.309, 22.736], [9.772, 3.309, 22.737], [5.713, 6.733, 19.136], [9.776, 6.806, 22.743], [9.792, 3.184, 13.539], [3.315, 7.157, 18.269], [1.79, 0.684, 17.594], [6.788, 3.25, 16.953], [7.012, 5.058, 20.982], [10.501, 1.453, 17.064], [5.719, 10.333, 19.207], [0.25, 8.198, 16.842], [4.484, 1.556, 20.787], [7.335, 6.806, 22.8], [4.525, 10.308, 22.745], [2.755, 2.1, 18.449], [4.636, 1.468, 18.609], [8.479, 1.557, 22.369], [2.528, 1.031, 15.76], [4.525, 6.804, 22.741], [8.484, 8.556, 22.371], [1.768, 8.556, 20.981], [3.23, 5.054, 22.371], [7.331, 3.308, 22.798], [7.015, 8.555, 20.983], [5.894, 3.308, 21.271], [7.334, 10.305, 22.798], [9.368, 1.376, 18.681], [3.923, 8.776, 14.607], [5.896, 10.305, 21.272], [10.425, 3.321, 19.12], [8.589, 10.047, 18.366], [0.645, 3.307, 21.268], [8.143, 6.996, 15.768], [8.482, 5.057, 22.371], [1.759, 1.556, 20.981], [1.656, 6.558, 17.228], [0.647, 6.808, 21.272], [5.381, 3.425, 19.03], [9.982, 7.148, 15.106], [4.49, 8.562, 20.79], [4.521, 3.306, 22.74], [3.078, 3.182, 16.052], [8.526, 7.056, 18.684], [4.706, 7.818, 12.998], [5.999, 10.085, 15.71], [2.625, 5.228, 13.954], [7.669, 2.158, 18.247], [7.893, 4.774, 17.788], [7.192, 6.366, 12.707], [7.44, 1.864, 13.06], [7.484, 9.15, 13.033], [4.455, 6.833, 15.548], [10.705, 3.383, 16.006]]}, "run_times": ["melt and quench of 2 cells with the learned potential PET-MAD, 64 runs (156 atoms): 2,082 to 5,046 s each on 4 vCPUs (AMD EPYC, Intel Xeon).", "r²SCAN relaxation, 124 runs (156 atoms): 103 to 966 s each on 16 vCPUs (AMD EPYC, Intel Xeon).", "HSE06 single point, 4 runs (156 atoms): 426 to 676 s each on 16 vCPUs (AMD EPYC, Intel Xeon)."]}